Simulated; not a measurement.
{"formula": "Ba2Mg2B2TeO10", "space_group": "Cmce", "property": "electronic permittivity and Born charges", "method": {"name": "HSE06 perturbation theory, with the ions held, on the structure from r²SCAN", "program": "dft", "known_error": "In our tests of HSE06 on 19 crystals without moments, the electronic permittivity was typically 2% from the measured one, and at worst 35% too low."}, "notes": ["The indices and the reflectance, at normal incidence, hold well below the gap and above the vibrations, and the polarisability is by Clausius and Mossotti's relation. A single permittivity is a mean over directions, and the single index and the reflectance follow from the mean electronic permittivity. The principal indices are listed lowest first, and the birefringence is their spread.", "Tensors have x along a and y in the plane of a and b, and a Born tensor is that of the atom at its site's listed position, with a row for each direction of the field. An element's sites are numbered in the structure's order.", "The structure's stability wasn't tested in HSE06.", "The values leave out spin–orbit coupling.", "The remaining notes are on the crystal's structure and ground state.", "The gap in r²SCAN is typically 20 to 30% too narrow, by our tests."], "structure": {"cell": {"a": 6.184, "b": 10.406, "c": 12.959}, "sites": [["Ba", "8f", 0, 0.1628, 0.435], ["Mg", "8e", 0.25, 0.4138, 0.25], ["B", "8f", 0, 0.1611, 0.1976], ["Te", "4a", 0, 0, 0], ["O", "8f", 0, 0.0495, 0.2525], ["O", "8f", 0, 0.1582, 0.0891], ["O", "8f", 0, 0.2209, 0.7427], ["O", "16g", 0.2203, 0.079, 0.9185]], "relaxed_in": "r²SCAN", "starting_structure": "a calculated one from the Open Quantum Materials Database"}, "values": {"electronic_permittivity": 3.15, "refractive_index": 1.77, "principal_refractive_indices": [1.745, 1.787, 1.791], "birefringence": 0.046, "reflectance_below_the_gap": 0.078, "electronic_polarisability_Å3_per_formula_unit": 20.8, "electronic_permittivity_tensor": [[3.05, 0, 0], [0, 3.19, 0], [0, 0, 3.21]], "born_charges_e": [{"site": "Ba", "mean": 2.69, "tensor": [[2.61, 0, 0], [0, 2.75, 0.02], [0, 0.05, 2.71]]}, {"site": "Mg", "mean": 2.29, "tensor": [[2.11, 0, -0.34], [0, 2.31, 0], [-0.07, 0, 2.45]]}, {"site": "B", "mean": 2.09, "tensor": [[0.7, 0, 0], [0, 2.44, 0.5], [0, -0.07, 3.13]]}, {"site": "Te", "mean": 4.6, "tensor": [[4.64, 0, 0], [0, 4.68, 0.1], [0, 0.65, 4.47]]}, {"site": "O1", "mean": -1.79, "tensor": [[-1.26, 0, 0], [0, -2.04, 0.13], [0, 0.34, -2.07]]}, {"site": "O2", "mean": -1.96, "tensor": [[-1.25, 0, 0], [0, -1.78, -0.55], [0, -0.29, -2.84]]}, {"site": "O3", "mean": -1.87, "tensor": [[-1.28, 0, 0], [0, -2.41, 0.42], [0, 0.41, -1.92]]}, {"site": "O4", "mean": -1.88, "tensor": [[-1.97, -0.15, 0.13], [-0.17, -1.8, 0.15], [0.08, 0.03, -1.85]]}]}, "ground_state": {"method": "r²SCAN", "program": "dft", "energy_above_hull_meV_per_atom": 0, "magnetic_order": "none"}, "run_times": {"this_property": ["HSE06 single point (34 atoms, 8 k-points): 25 s on 16 vCPUs (AMD EPYC).", "HSE06 DFPT permittivity and Born charges with their ground state (34 atoms, 8 k-points, further k-points of its own for the field's response): 94 s on 16 vCPUs (AMD EPYC).", "Together these used 32 vCPU-minutes."]}}